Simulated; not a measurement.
{"formula": "Ac2NiRhO6", "space_group": "P2_1/c", "property": "altermagnetism and spin splitting", "method": {"name": "r²SCAN+U (U = 2.4 eV on Ni)", "program": "dft", "known_error": "Its classing of a given order agreed with a second analysis for all 137 antiferromagnets in our tests, so it is as sure as the calculated order and structure."}, "notes": ["The values leave out spin–orbit coupling.", "The remaining notes are on the crystal's structure and ground state.", "The magnetic orders were compared without spin–orbit coupling, which is strong on Rh, and can change which is lowest.", "r²SCAN+U can choose the wrong magnetic order, or give one to a crystal that really has none."], "caution": "The crystal's structure or ground state is in some doubt; see the notes after the results.", "structure": {"cell": {"a": 5.721, "b": 5.636, "c": 9.81, "beta": 126.02}, "sites": [["Ni", "2a", 0, 0, 0], ["Rh", "2d", 0.5, 0, 0.5], ["Ac", "4e", 0.2529, 0.02, 0.7492], ["O", "4e", 0.1926, 0.0028, 0.2537], ["O", "4e", 0.2626, 0.7262, 0.036], ["O", "4e", 0.3078, 0.2322, 0.0304]], "relaxed_in": "r²SCAN+U (U = 2.4 eV on Ni)", "starting_structure": "a calculated one from the Alexandria database"}, "values": {"is_altermagnet": false, "largest_spin_moment_within_a_sphere_μB": 1.65, "best_other_order_less_best_altermagnet_meV_per_magnetic_atom": -15}, "ground_state": {"method": "r²SCAN+U", "program": "dft", "energy_above_hull_meV_per_atom": 0, "magnetic_order": "antiferromagnetic"}, "notes_on_the_results": {"notes": ["In the calculated order, spins are opposed in 2/3 of the Ni–Ni pairs at 5.63 Å and in none at 5.66 Å. The real crystal's pattern can be another.", "It isn't an altermagnet, since a translation takes one spin's atoms to the other's, which makes the two spins' bands the same at every k-point. Of the orders that were searched, the best altermagnet lies 15 meV per Ni higher. That compares the best order of each sort on the structure and k-points of the search's rougher runs, and so leaves out what each gains by relaxing.", "The remaining notes are on the crystal's structure and ground state.", "In its magnetic order, a distortion shifts atoms by up to 0.01 Å, which is averaged out in the structure that is given.", "The ground state's band edges weren't searched for again with spin–orbit coupling, so its gap with that may be too wide.", "The crystal has moments on Rh, which has no U, and in our tests on such compounds so narrow a gap in r²SCAN+U was typically a seventh of HSE06's."]}}